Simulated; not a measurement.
{"formula": "BaAgO2", "space_group": "P4/mmm", "property": "plasma frequency and Fermi velocity", "method": {"name": "r²SCAN", "program": "The DFT code and BoltzTraP2 26.3.1", "known_error": "In our tests on 28 metals, its plasma frequencies missed the measured ones by 13% in the median and were mostly too high, most of all in the magnets Fe and FeSn, at 1.7 and 2.6 times the measured."}, "notes": ["BoltzTraP2 interpolated the bands from 684 irreducible k-points. The sums over the Fermi surface are at 300 K, without spin–orbit coupling. The plasma frequency is Drude's, unscreened. All electrons are taken to have one mean free path λ, which isn't calculated. Correlations that make electrons heavier are left out."], "caution": "The crystal's structure or ground state is in some doubt; see the notes after the results.", "values": {"plasma_frequency_eV": 4.26, "rms_fermi_velocity_1e5_m_per_s": 8.85, "resistivity_times_mean_free_path_1e-16_ohm_m2": 24.0, "lowest_plasma_frequency_eV": 0.41, "highest_plasma_frequency_eV": 5.21, "resistivity_times_mean_free_path_along_best_axis_1e-16_ohm_m2": 16.0, "resistivity_times_mean_free_path_along_worst_axis_1e-16_ohm_m2": null}, "structure": {"cell": {"a": 4.272, "c": 3.67}, "sites": [["Ag", "1a", 0, 0, 0], ["Ba", "1d", 0.5, 0.5, 0.5], ["O", "2f", 0, 0.5, 0]], "relaxed_in": "r²SCAN", "starting_structure": "a calculated one from the Materials Project"}, "ground_state": {"method": "r²SCAN", "program": "dft", "energy_above_hull_meV_per_atom": 0, "magnetic_order": "none"}, "notes_on_the_results": {"notes": ["The plasma frequency is 5.21 eV in the ab plane and 0.41 along c, with a root mean square of 4.26. On their own k-mesh, these sums have 0.15 states per eV and atom at the Fermi level.", "The resistivity times λ is 16.0 × 10⁻¹⁶ Ω m² in the ab plane and 2500 along c, with a harmonic mean of 24.0. A product of over 999 isn't given as a value, since it is only rough, and the k-mesh's noise can make it far too low.", "The remaining notes are on the crystal's structure and ground state.", "The crystal's relaxation began in space group C2/m with 8 atoms in the primitive cell, and ended within 0.03 Å of the higher symmetry of space group P4/mmm.", "Learned potentials relaxed some other structures of this formula and put them higher, and DFT didn't calculate them, so one may still be lower.", "By the formula's charges, there are holes on its Ag or its anions, which r²SCAN may spread too far. So the real crystal may have moments or a gap, as most other salts with such holes do in our calculations."]}, "run_times": {"this_property": ["r²SCAN single point with band energies, 5 runs (4 atoms, 686 k-points): from 9 s (bands at 115 k-points) to 17 s (bands at 320 k-points) on 4 vCPUs (AMD EPYC), summing to 57 s.", "BoltzTraP2, band interpolation and Boltzmann transport, 3 runs (4 atoms, 2 bands): from 5 s (115 irreducible k-points) to 5 s (684 irreducible k-points) on 4 vCPUs, summing to 15 s.", "Together these used 4.8 vCPU-minutes."]}}